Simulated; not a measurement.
{"conductor": "TiSi2 (C54)", "space_group": "Fddd", "boundary": "(131) twin boundary", "disorientation_deg": 67, "guest": "Co in place of Ti", "series": ["The resistance that guests add to the (131) twin boundary of TiSi2 (C54)", "The resistance that Co adds to conductors' grain boundaries"], "method": "Landauer transmission at zero bias between two semi-infinite perfect crystals, from plane-wave PAW DFT in our DFT code, in r²SCAN, PBEsol and LAK (the meta-GGA of Lebeda, Aschebrock and Kümmel), all on one structure. The junction's potential comes from a slab of 132 atoms, with about 15 Å or more of each crystal, k-points that span 38 Å or more, a Gaussian smearing of 0.1 eV and no search for lower electronic states. Each crystal's potential comes from a bulk run of its own. The plane waves fade out smoothly around 510 eV in r²SCAN, 390 eV in PBEsol and 570 eV in LAK. The conductance per area, G, is averaged over the electrons' energies at 300 K, with the atoms at rest, and is summed over 661 inequivalent k-points in r²SCAN, which the program refined. With G₁ and G₂ the perfect crystals' ballistic conductances, the specific resistance is 1/G − (1/G₁ + 1/G₂)/2, a formula that takes the arriving electrons' directions to be randomised. 1 fΩ m² is 10⁻¹⁵ Ω m². Those sizes and methods are of the cell with 2.74 guests per nm². The clean boundary has the same cutoffs, in its own repeat.", "structure_found_by": "The clean boundary is flat, ordered and at 0 K. 1,175 trials on interatomic potentials, ranked by the learned potential PET-MAD, proposed its forms, at the crystal's own composition. r²SCAN relaxed the best in a periodic bicrystal, whose boundaries are about 14 Å apart, and this is the lowest that ended soundly, or the simplest that ties with it. It was then set between two perfect crystals at r²SCAN's lattice, which were held at the offset of that bicrystal's grains, and r²SCAN relaxed the 21 Å between them again, in a slab with about 7 Å or more of each. At 1.37 guests per nm², a learned potential proposed the guest's sites, r²SCAN relaxed 7 of them, and the lowest sound one was taken. Each denser cell starts from that site in a smaller repeat, with no new search, so it needn't be the lowest form at its coverage, and whether it would form wasn't calculated. Every cell was relaxed as a bicrystal with guests at one of its two boundaries, whose grains could part and slide, and then between perfect crystals as the clean one was. The guests are an ordered array, and not a random one. The dilute guest had no moment over 0.1 μB, so no cell has spin.", "tests": "On 15 ordered grain boundaries in 11 conductors, 25 Å of each crystal in the slab changed the resistance by at most 0.5%. Relaxing a region about 10 Å thicker around each of those boundaries changed its resistance by at most 2%. As a second code, SIESTA with TBtrans repeated 200 of our smaller ordered boundaries in PBEsol, on the same structures and by the same formula. Of those, 95 had a guest, and 183 were drawn at random. It gave no result on 2 more. Our DFT code's whole resistance differed from SIESTA's by a median 1.3%, and by at most 20%. In seven null tests, in which the guest was the host's own atom in a shaken supercell, the resistance came within 1.5% of the clean boundary's, and our margin for a real change is twice that. Without the refined run, what the guests add in the main method moved by a median 0.2% of the clean boundary's resistance, and by at most 3%, in 51 cells of 19 cases. A null test at copper's coherent twin was then 3.6% off, so without that run the margin is 7% at a boundary that reflects under a tenth.", "lab_check": "We found no usable measurement of what a known amount of an impurity adds to a boundary's resistance. On elemental metals' clean boundaries this method missed its lab check, as in earlier studies, since real polycrystals resisted up to several times as much.", "the_dilute_site": {"about": "A negative energy favours the boundary over the guest's lowest such site in the bulk. In 20 tests, twice the area moved such an energy by about 0.04 eV on average (3 to 6% of the mean size), and by 0.2 eV at most. The lab check above isn't of these energies.", "sort": "in place of Ti", "distance_from_the_boundary's_plane_A": 1.26, "segregation_energy_eV": {"r²SCAN": -0.76, "PBEsol": -0.71, "RPBE": -0.68}}, "by_coverage": [{"guests_per_nm2": 1.37, "guests'_spacing_along_their_rows_and_between_those_A": [8.3, 8.8], "doubts": ["Some of these results are doubtful; see the notes after them."], "results": {"r²SCAN": {"specific_resistance_fOhm_m2": 2.0, "conductance_per_fOhm_m2": 0.2779, "perfect_crystal's_ballistic_conductance_per_fOhm_m2": 0.624, "percent_of_channels_reflected": 55.5, "program's_estimate_of_the_k_sum's_error_in_the_conductance_percent": 0.8}, "PBEsol": {"specific_resistance_fOhm_m2": 2.0, "conductance_per_fOhm_m2": 0.2776, "perfect_crystal's_ballistic_conductance_per_fOhm_m2": 0.623, "percent_of_channels_reflected": 55.5, "program's_estimate_of_the_k_sum's_error_in_the_conductance_percent": 0.8}, "LAK": {"specific_resistance_fOhm_m2": 1.98, "conductance_per_fOhm_m2": 0.2799, "perfect_crystal's_ballistic_conductance_per_fOhm_m2": 0.628, "percent_of_channels_reflected": 55.4, "program's_estimate_of_the_k_sum's_error_in_the_conductance_percent": 0.8}}, "clean_boundary's_specific_resistance_fOhm_m2": {"r²SCAN": 1.94, "PBEsol": 1.92, "LAK": 1.91}, "added_resistance_fOhm_m2": {"r²SCAN": 0.05, "PBEsol": 0.08, "LAK": 0.07}, "added_as_percent_of_the_clean": {"r²SCAN": 3, "PBEsol": 4, "LAK": 4}, "agreement": "The change is within our margin of 3% in some of the methods.", "in_r²SCAN": {"guest's_neighbours_within_1.25_times_its_shortest_bonds_A": {"Si": [2.35, 2.4, 2.47, 2.53, 2.53, 2.56, 2.57, 2.63, 2.67]}, "widening_over_the_clean_boundary_A": 0.01, "grains'_slide_from_the_start_A": 0.04, "largest_change_in_a_distance_under_3.5_A_from_the_start_A": 0.03, "guest's_Bader_charge_e": -0.38}, "notes_on_the_results": {"doubts": ["In r²SCAN and PBEsol and LAK this cell or the clean one lacks the second, refined self-consistent run, so their difference is less sure."]}}, {"guests_per_nm2": 2.74, "guests'_spacing_along_their_rows_and_between_those_A": [4.9, 7.5], "doubts": ["Some of these results are doubtful; see the notes after them."], "results": {"r²SCAN": {"specific_resistance_fOhm_m2": 2.13, "conductance_per_fOhm_m2": 0.2679, "perfect_crystal's_ballistic_conductance_per_fOhm_m2": 0.624, "percent_of_channels_reflected": 57.0, "program's_estimate_of_the_k_sum's_error_in_the_conductance_percent": 0.7}, "PBEsol": {"specific_resistance_fOhm_m2": 2.13, "conductance_per_fOhm_m2": 0.2673, "perfect_crystal's_ballistic_conductance_per_fOhm_m2": 0.622, "percent_of_channels_reflected": 57.0, "program's_estimate_of_the_k_sum's_error_in_the_conductance_percent": 0.7}, "LAK": {"specific_resistance_fOhm_m2": 2.12, "conductance_per_fOhm_m2": 0.2694, "perfect_crystal's_ballistic_conductance_per_fOhm_m2": 0.628, "percent_of_channels_reflected": 57.1, "program's_estimate_of_the_k_sum's_error_in_the_conductance_percent": 0.7}}, "clean_boundary's_specific_resistance_fOhm_m2": {"r²SCAN": 1.94, "PBEsol": 1.92, "LAK": 1.91}, "added_resistance_fOhm_m2": {"r²SCAN": 0.19, "PBEsol": 0.21, "LAK": 0.21}, "added_as_percent_of_the_clean": {"r²SCAN": 10, "PBEsol": 11, "LAK": 11}, "agreement": "All 3 methods with a value have it raise the resistance, by 10% to 11%.", "in_r²SCAN": {"guest's_neighbours_within_1.25_times_its_shortest_bonds_A": {"Si": [2.33, 2.37, 2.48, 2.51, 2.53, 2.57, 2.58, 2.6, 2.88]}, "widening_over_the_clean_boundary_A": -0.01, "grains'_slide_from_the_start_A": 0.08, "largest_change_in_a_distance_under_3.5_A_from_the_start_A": 0.21, "guest's_Bader_charge_e": -0.39}, "notes_on_the_results": {"doubts": ["In r²SCAN and PBEsol and LAK this cell or the clean one lacks the second, refined self-consistent run, so their difference is less sure."]}}], "the_boundary": {"about": "In r²SCAN, for the clean boundary in the periodic bicrystal. A bond joins unlike atoms within 3.47 Å. An atom is disturbed if its neighbours lie, as a root mean square, over a tenth of the shortest bond from their places in either grain.", "lattice_constants_A": [4.779, 8.228, 8.521], "energy_J_m2": 0.543, "excess_volume_A3_per_A2": -0.03, "repeat's_area_A2": 36.6, "the_boundary's_plane_is": "no mirror or glide plane", "disturbed_atoms_per_nm2": 32.8, "net_bonds_missing_per_nm2": 2.7, "shortest_distances_A": {"bicrystal": {"Si–Si": 2.42, "Si–Ti": 2.49, "Ti–Ti": 3.11}, "bulk": {"Si–Si": 2.52, "Si–Ti": 2.55, "Ti–Ti": 3.19}}}, "structure_at_2.74_guests_per_nm2": {"guest's_place_among_the_atoms_between_counted_from_0": 32, "repeat_in_the_plane_A": [[4.885, 0.0, 0.0], [1.3787, 7.4844, 0.0]], "lower_crystal": {"fills_the_heights_below_A": 2.979, "vectors_A": [[-4.885, 0.0, 0.0], [-1.3787, -7.4844, 0.0], [-2.5475, -3.482, 2.2912]], "atoms_A": [["Ti", 2.497, 3.417, 12.43], ["Ti", 3.771, 4.028, 9.566], ["Si", 5.044, 3.903, 5.585], ["Si", 5.044, 5.373, 7.819], ["Si", 3.771, 2.501, 7.246], ["Si", 3.771, 5.554, 11.886]]}, "atoms_between_A": [["Si", 3.876, 4.853, 3.243], ["Ti", 5.045, 2.379, 3.265], ["Si", 2.705, 7.383, 3.299], ["Si", 1.43, 5.987, 4.957], ["Ti", 2.6, 3.508, 4.988], ["Si", 3.77, 1.032, 5.014], ["Si", 1.328, 1.372, 5.53], ["Ti", 3.872, 6.381, 5.557], ["Si", 5.044, 3.902, 5.586], ["Si", 3.767, 2.502, 7.245], ["Ti", 0.055, 0.022, 7.274], ["Si", 2.596, 5.037, 7.307], ["Si", 5.04, 5.377, 7.821], ["Ti", 1.322, 2.898, 7.856], ["Si", 2.499, 0.413, 7.874], ["Si", 2.595, 6.502, 9.518], ["Ti", 3.758, 4.022, 9.549], ["Si", 4.931, 1.548, 9.596], ["Si", 2.497, 1.898, 10.099], ["Si", 1.315, 4.427, 10.143], ["Ti", 5.034, 6.904, 10.232], ["Si", 4.906, 3.036, 11.766], ["Ti", 1.255, 0.514, 11.807], ["Si", 3.73, 5.529, 11.96], ["Si", 1.321, 5.803, 12.384], ["Ti", 2.455, 3.372, 12.482], ["Si", 3.695, 1.064, 12.561], ["Si", 0.87, 1.827, 14.056], ["Si", 3.549, 7.181, 14.143], ["Ti", 4.876, 4.437, 14.146], ["Si", 5.949, 6.702, 14.76], ["Si", 2.447, 3.92, 14.92], ["Co", 3.587, 1.588, 14.983], ["Si", 3.684, 5.517, 16.321], ["Ti", 1.11, 0.424, 16.445], ["Si", 4.838, 2.869, 16.473], ["Ti", 1.236, 5.05, 16.932], ["Si", 2.393, 2.541, 16.996], ["Si", 3.556, 0.084, 17.063], ["Ti", 3.677, 3.896, 18.699], ["Si", 4.835, 1.434, 18.708], ["Si", 2.49, 6.367, 18.733], ["Si", 4.939, 6.035, 19.248], ["Ti", 2.39, 1.022, 19.285], ["Si", 1.233, 3.512, 19.305], ["Si", 2.502, 4.899, 20.971], ["Ti", 6.215, 7.374, 20.997], ["Si", 3.663, 2.372, 21.032], ["Si", 1.221, 2.03, 21.542], ["Ti", 4.941, 4.508, 21.557], ["Si", 3.772, 6.98, 21.597], ["Si", 3.667, 0.899, 23.254], ["Ti", 2.5, 3.376, 23.289], ["Si", 1.33, 5.85, 23.311]], "upper_crystal": {"fills_the_heights_above_A": 23.574, "vectors_A": [[4.885, 0.0, 0.0], [1.3787, 7.4844, 0.0], [2.5475, 3.482, 2.2912]], "atoms_A": [["Ti", 3.773, 3.985, 26.152], ["Ti", 2.499, 3.375, 23.288], ["Si", 1.226, 3.499, 19.307], ["Si", 1.226, 2.03, 21.541], ["Si", 2.499, 4.901, 20.968], ["Si", 2.499, 1.848, 25.608]]}}, "run_times": ["r²SCAN relaxation between two leads, in our DFT code (90 atoms): 16 s on one H200.", "r²SCAN relaxation of a bicrystal and its third vector, in our DFT code (144 atoms): 20 s on one H100.", "r²SCAN relaxation of a bicrystal and its third vector, in our DFT code (144 atoms): 230 s on 32 vCPUs (AMD EPYC 9755).", "r²SCAN relaxation between two leads, in our DFT code, 2 runs (90 to 180 atoms): 18 to 19 s each on one H100.", "r²SCAN transmission in our DFT code, 3 runs (132 to 264 atoms): 94 to 250 s each on one H100.", "PBEsol transmission in our DFT code, 2 runs (132 to 264 atoms): 75 to 185 s each on one H100.", "LAK transmission in our DFT code, 2 runs (132 to 264 atoms): 107 to 300 s each on one H100.", "PBEsol transmission in our DFT code (132 atoms): 814 s on 32 vCPUs (AMD EPYC).", "LAK transmission in our DFT code (132 atoms): 2,499 s on 32 vCPUs (Intel Xeon).", "r²SCAN relaxation of a bicrystal and its third vector, in our DFT code, 2 runs (72 atoms): 135 to 159 s each on 16 vCPUs (Intel Xeon)."]}